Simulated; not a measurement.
{"formula": "Ag3BiCd2O6", "space_group": "C2/m", "property": "point defect", "of": {"defect": "O vacancy", "site": ["O", "8j", 0.0926, 0.3454, 0.325]}, "method": {"name": "r²SCAN supercell at one k-point, searched from several starting structures in PBEsol, corrected for its size, and set against HSE06's band edges", "program": "VASP 6.6.1, with our DFT code for the band edges and the permittivity, and pydefect 0.10.1 for the correction", "known_error": "Seven anion vacancies' levels were 0.6 eV from measured ones on average; formation energies were 0.5 eV off for Schottky and Frenkel pairs, nearly all in halides, and a like calculation of neutral oxygen vacancies was 0.8 eV off; those tests had no host whose gap r²SCAN closes."}, "notes": ["The values leave out spin–orbit coupling.", "The remaining notes are on the crystal's structure and ground state.", "r²SCAN puts Cu's and Ag's filled d levels too high, so such a compound's gap is typically 0.8 to 1.5 eV too narrow, and can close."], "caution": "Some of these results are doubtful; see the notes after them.", "structure": {"cell": {"a": 5.834, "b": 10.142, "c": 6.689, "beta": 107.87}, "sites": [["Ag", "2a", 0, 0, 0], ["Ag", "4g", 0, 0.3494, 0], ["Bi", "2d", 0, 0.5, 0.5], ["Cd", "4h", 0, 0.1669, 0.5], ["O", "4i", 0.1289, 0, 0.3252], ["O", "8j", 0.0926, 0.3454, 0.325]], "relaxed_in": "r²SCAN", "starting_structure": "a guess, made by putting other elements into another crystal's structure, and relaxing or resizing it with learned potentials"}, "values": {"host_band_gap_eV": 0.75, "stable_charges": [0], "further_charges_may_be_stable": true, "transition_levels": [], "formation_energy_with_fermi_level_at_valence_band_top_eV": {"0": 1.04}, "formation_energy_with_fermi_level_in_mid_gap_eV": 1.04, "growth_for_these_energies": {"chemical_potentials_from_elements_at_0_K_eV": {"O": -0.57}, "in_equilibrium_with": ["elemental Ag", "solid CdO from the Materials Project", "solid Bi₂CdO₄ from the Materials Project"]}}, "ground_state": {"method": "r²SCAN", "program": "our DFT code", "energy_above_hull_meV_per_atom": 0, "magnetic_order": "none"}, "notes_on_the_results": {"notes": ["Charges from +2 to 0 were calculated, in a supercell of 48 atoms whose images lie 9.5 Å apart. There, at one mean-value k-point, away from Γ, VASP relaxed seven defect structures with PBEsol, and then, with r²SCAN, the best at each charge that the defect held. A relaxation stops, often at its first step in the second functional, once it is predicted to gain under 4 meV more in the first or 8 meV in the second, and that gain is counted. One that runs out of steps may have up to 50 meV left. The size correction (after Kumagai and Oba) uses a static permittivity of 7.0 to 9.0 by axis, from our DFT code's perturbation theory with r²SCAN. That functional gives this crystal next to no gap, so the permittivity is a rough one, from a coarse k-mesh that avoids the points of high symmetry, and with the response to a field in HSE06. Of two sites it is on the one that is lowest at a charge of +2, by 0.10 eV in PBEsol. Its other charges were started only there, and on another site its levels may differ.", "Aligned by the mean electrostatic potential, HSE06's valence-band top lies 0.64 eV below r²SCAN's, and its conduction-band bottom 0.17 eV above r²SCAN's, whose bands overlap by 0.05 eV with the supercell's settings. Since its bands meet or nearly do, r²SCAN's edges needn't be the same states as HSE06's, so whatever rests on them is rough. Unless it is said below, a deep level stays put while those edges move, so its depth changes by that edge's shift.", "The defect is neutral at every Fermi level, with no level in the gap.", "At a charge of 0, its nearest Ag (at first 2.07 Å away) moves by under 0.05 Å on average, its nearest Bi (at first 2.12 Å away) moves about 0.15 Å inwards, and its 2 nearest Cd (at first 2.31 Å away) move about 0.2 Å outwards.", "By these energies the crystal can't form from O₂ at 1000 K and 1 bar (−1.10 eV for O), so the growth that needs the least of that gas is taken, whether or not it is the best.", "No run was made at a negative charge, since the search stops where PBEsol shows no level of the defect's own for more electrons, so such a state isn't ruled out."]}, "run_times": {"this_property": ["Our DFT code, r²SCAN single point (12 atoms, 48 k-points): 8 s on 4 vCPUs (AMD EPYC).", "Our DFT code, HSE06 single point with band energies, 2 runs (12 atoms, 100 k-points, bands at 5 k-points): 2.2 to 2.4 min each on 16 vCPUs (AMD EPYC).", "Our DFT code, HSE06 single point (12 atoms, 100 k-points): 90 s on 16 vCPUs (AMD EPYC).", "Our DFT code, r²SCAN single point with band energies (12 atoms, 100 k-points, bands at 4 k-points): 13 s on 4 vCPUs (AMD EPYC).", "Our DFT code, r²SCAN DFPT permittivity and Born charges with their ground state (12 atoms, 45 k-points): 2.7 min on 16 vCPUs (AMD EPYC).", "Our DFT code, HSE06 DFPT permittivity and Born charges with their ground state (12 atoms, 45 k-points): 27 min on 16 vCPUs (AMD EPYC).", "Our DFT code, r²SCAN DFPT Γ-point phonons with their ground state (12 atoms, 45 k-points): 15 min on 16 vCPUs (AMD EPYC).", "pydefect, finite-size charge corrections, 4 runs: 2 to 3 s each on 4 vCPUs (AMD EPYC), summing to 11 s.", "Its runs, timed or not, include those on the perfect crystal, and any on an element, but not those behind its hull of competing phases."]}}